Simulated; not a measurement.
{"formula": "Mg2HgSe3", "space_group": "Cc", "property": "point defect", "of": {"defect": "Se vacancy", "site": ["Se", "4a", 0.3707, 0.0876, 0.116]}, "method": {"name": "r²SCAN+rVV10 supercell at one k-point, searched from several starting structures in PBEsol, corrected for its size, and set against HSE06's band edges", "program": "VASP 6.6.1, with our DFT code for the band edges and the permittivity, and pydefect 0.10.1 for the correction", "known_error": "Seven anion vacancies' levels were 0.6 eV from measured ones on average; formation energies were 0.5 eV off for Schottky and Frenkel pairs, nearly all in halides, and a like calculation of neutral oxygen vacancies was 0.8 eV off."}, "notes": ["Charges from +2 to −2 were calculated, in a supercell of 48 atoms whose images lie 11.2 Å apart. There, at one mean-value k-point, away from Γ, VASP relaxed 16 defect structures with PBEsol, and then, with r²SCAN+rVV10, the best at each charge that the defect held. A relaxation stops, often at its first step in the second functional, once it is predicted to gain under 4 meV more in the first or 8 meV in the second, and that gain is counted. One that runs out of steps may have up to 50 meV left. The size correction (after Kumagai and Oba) uses a static permittivity of 9.6 to 10.8 by axis. Of three sites it is on the one that is lowest at a charge of +2, by 0.42 and 0.43 eV in PBEsol. Its other charges were started only there, and on another site its levels may differ.", "Only the nearest neighbours are listed, so longer bonds may be left out.", "The remaining notes are on the crystal's structure and ground state.", "The gap in r²SCAN+rVV10 is typically 20 to 30% too narrow, by our tests."], "caution": "Some of these results are doubtful; see the notes after them.", "values": {"host_band_gap_eV": 2.2, "stable_charges": [2, 0, -2], "transition_levels": [{"charges": "+2/0", "above_valence_band_eV": 1.06, "below_conduction_band_eV": 1.14}, {"charges": "0/-2", "above_valence_band_eV": 2.0, "below_conduction_band_eV": 0.2}], "formation_energy_with_fermi_level_at_valence_band_top_eV": {"+2": -0.19, "0": 1.93, "-1": 4.03, "-2": 5.92}, "formation_energy_with_fermi_level_in_mid_gap_eV": 1.93, "growth_for_these_energies": {"favours_the_defect": "most", "chemical_potentials_from_elements_at_0_K_eV": {"Se": -0.51}, "in_equilibrium_with": ["the phases into which the crystal would decompose, in its place", "elemental Hg", "solid HgSe from the Materials Project"]}, "opposite_growth": {"chemical_potentials_from_elements_at_0_K_eV": {"Se": -0.07}, "in_equilibrium_with": ["the phases into which the crystal would decompose, in its place", "solid MgSe from the Materials Project", "solid MgSe₂ from the Materials Project"], "adds_to_formation_energy_eV": 0.44}}, "structure": {"cell": {"a": 7.337, "b": 12.709, "c": 7.361, "beta": 109.6}, "sites": [["Mg", "4a", 0, 0.0821, 0], ["Mg", "4a", 0.0043, 0.2491, 0.5003], ["Hg", "4a", 0.0036, 0.4137, -0.0001], ["Se", "4a", 0.3707, 0.0876, 0.116], ["Se", "4a", 0.3745, 0.2571, 0.6309], ["Se", "4a", 0.3896, 0.4161, 0.1309]], "relaxed_in": "r²SCAN+rVV10", "starting_structure": "a calculated one from the Alexandria database"}, "ground_state": {"method": "r²SCAN+rVV10", "program": "our DFT code", "energy_above_hull_meV_per_atom": 33, "magnetic_order": "none"}, "notes_on_the_results": {"notes": ["Aligned by the mean electrostatic potential, HSE06's valence-band top lies 0.30 eV below r²SCAN+rVV10's, and its conduction-band bottom 0.18 eV above r²SCAN+rVV10's, whose gap is 1.72 eV with the supercell's settings. These values leave out spin–orbit coupling, which narrows the ground state's gap by 0.10 eV. Unless it is said below, a deep level stays put while those edges move, so its depth changes by that edge's shift.", "The level (+2/0) takes more than one electron at once (negative U), and there the charge +1 lies 0.31 eV higher with its electron self-trapped (and its self-interaction taken out). The level (0/−2) takes more than one electron at once (negative U), and there the charge −1 lies 0.10 eV higher.", "At a charge of +2, its 2 nearest Mg (at first 2.56 Å away) move about 0.65 Å outwards, and its 2 nearest Hg (at first 2.67 Å away) move about 0.65 Å outwards. At a charge of 0, its 2 nearest Mg (at first 2.56 Å away) move about 0.2 Å outwards, and its 2 nearest Hg (at first 2.67 Å away) move about 0.85 Å inwards. At a charge of −2, one Hg atom nearby moves 1.5 Å towards the site, and then has 1 Mg at 2.71 Å, 2 Se at 3.02 to 3.05 Å and 1 Hg at 3.17 Å, while one other Hg atom moves 1.3 Å towards the site.", "These energies put the crystal 33 meV per atom above its competing phases of other formulas, so it is taken as level with them, which narrows the chemical potentials' range or fixes them.", "The following capture's numbers are only for information, and aren't settled, since one of its two states is never stable. At a charge of +1 the defect can capture a hole from the valence-band top, which frees 1.37 eV. The atoms then move, by 16.0 amu^½ Å in mass-weighted distance, and give 1.22 eV to phonons, so the emission peaks at 0.15 eV. Of that relaxation, 0.13 eV is the correction for the cell's size, mostly for the ions' polarisation beyond it. The motion and its forces are only those within the cell. By the forces that set off that motion, the phonons' mean energy is 12 meV, and so the Huang–Rhys factor is 103. That makes the band 0.28 eV wide at half its height in the cold, and 0.60 eV at 300 K. The two states' parabolas cross 0.00 eV up, which is the classical barrier to capture without light. Any error in HSE06's gap passes into these energies. This capture is at the level (+2/+1), 1.37 eV above the valence-band top and 0.83 eV below the conduction-band bottom. That isn't among the levels above, since the state at a charge of +1 misses being stable by 0.31 eV where it comes nearest. In that state the electron traps itself. 41% of its orbital is on one Hg, with 41% in all on three Se nearby. The Hg's 3 bonds to Se, of 2.58 Å, lengthen by 0.22 Å. The Hg moves 1.09 Å relative to those neighbours.", "That near the conduction-band bottom, and at so high a charge, (0/−2) may not lie in the gap at all, given the error of the correction for the cell's size.", "With the Fermi level at the valence-band top, the formation energy is 1.18 eV at a charge of +1. By these runs that charge is never stable.", "With the Fermi level less than 0.09 eV above the valence-band top its energy is below zero, so it would form until it had pushed the Fermi level back."]}, "run_times": {"this_property": ["Our DFT code, r²SCAN single point, 2 runs (12 atoms): 9 s (3×3×3 k-mesh) and 46 s (5×5×5 k-mesh) on 4 vCPUs.", "Our DFT code, r²SCAN single point with band energies, 2 runs (12 atoms, 3×3×3 k-mesh): 12 s (bands at 13 k-points) and 52 s (bands at 78 k-points) on 4 vCPUs.", "Our DFT code, HSE06 single point with band energies (12 atoms, 3×3×3 k-mesh, bands at 2 k-points): 83 s on 16 vCPUs (AMD EPYC).", "Our DFT code, r²SCAN single point with band energies (12 atoms, 4×4×4 k-mesh, bands at 4 k-points): 14 s on 4 vCPUs (AMD EPYC 9R45).", "Our DFT code, r²SCAN DFPT Γ-point phonons, permittivity and Born charges with their ground state (12 atoms, 60 k-points, further k-points of its own for the field's response): 4.9 min on 4 vCPUs (AMD EPYC 9R45).", "pydefect, finite-size charge corrections, 19 runs: 2 to 3 s each on 4 vCPUs (AMD EPYC), summing to 42 s.", "Its runs, timed or not, include those on the perfect crystal, and any on an element, but not those behind its hull of competing phases."]}}